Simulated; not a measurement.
{"formula": "MgZrCl6", "space_group": "P-31c", "property": "electric field gradients and quadrupole couplings", "method": {"name": "r²SCAN+rVV10", "program": "dft", "known_error": "In our tests on 74 crystals, 83 quadrupole couplings of various elements lay typically 10% from the measured ones, and within 25% four times in five, though small ones can be far off."}, "notes": ["The gradients are for atoms at rest. Vzz is the tensor's principal value of largest size. A coupling is the size of eQVzz/h, for the isotope's tabulated quadrupole moment Q (Stone, IAEA, INDC(NDS)-0833, 2021).", "The remaining notes are on the crystal's structure and ground state.", "The gap of a halide in r²SCAN+rVV10 is typically 25 to 35% too narrow, by our tests."], "values": {"sites": {"Mg": {"Vzz_1e21_V_per_m2": 0.0}, "Zr": {"Vzz_1e21_V_per_m2": 0.67, "asymmetry": 0.0, "isotope": "91Zr", "quadrupole_coupling_size_MHz": 2.85, "highest_NQR_line_MHz": 0.855}, "Cl": {"Vzz_1e21_V_per_m2": -5.1, "asymmetry": 0.7, "Vzz_axis": "at 88° to its shortest bond (to Zr)", "isotope": "35Cl", "quadrupole_coupling_size_MHz": 10.1, "highest_NQR_line_MHz": 5.44}}}, "structure": {"cell": {"a": 6.328, "c": 11.719}, "sites": [["Mg", "2a", 0, 0, 0.25], ["Zr", "2c", "1/3", "2/3", 0.25], ["Cl", "12i", 0.0228, 0.3358, 0.1294]], "relaxed_in": "r²SCAN+rVV10", "starting_structure": "a calculated one, made by putting other elements into a structure from the Materials Project or the Crystallography Open Database and relaxing it with the learned potential PET-OMat"}, "ground_state": {"method": "r²SCAN+rVV10", "program": "dft", "energy_above_hull_meV_per_atom": 0, "magnetic_order": "none"}, "notes_on_the_results": {"notes": ["By Löwdin's projections, Cl's p orbital along the axis of Vzz holds 1.88 electrons, and the two across it 1.81 each on average. These counts move charge from anions to cations, so they compare only between sites with like neighbours, and to about 0.03 electron. In our tests an imbalance of under 0.2 electron followed the gradient poorly.", "At Mg, Vzz is under 0.005 in size, and is counted as zero."]}, "run_times": {"this_property": ["r²SCAN+rVV10 single point with electric field gradients (16 atoms, 144 k-points): 8 s on 16 vCPUs (Intel Xeon).", "r²SCAN+rVV10 single point (16 atoms, 144 k-points): 8 s on 16 vCPUs (AMD EPYC).", "Together these used 4.3 vCPU-minutes."]}}